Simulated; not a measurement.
{"formula": "RbPCl4", "space_group": "C2/m", "property": "band gap", "method": {"name": "HSE06, without phonons or spin–orbit coupling, but for the values that name the coupling", "program": "dft"}, "notes": ["Coordinates of k are in the reciprocal axes of the conventional cell."], "caution": "The crystal's structure or ground state is in some doubt; see the notes after the results.", "structure": {"cell": {"a": 9.262, "b": 7.544, "c": 11.55, "beta": 109.33}, "sites": [["Rb", "4i", 0.1817, 0, 0.8848], ["P", "4i", 0.4635, 0, 0.7546], ["Cl", "4g", 0, 0.2636, 0], ["Cl", "4i", 0.3016, 0, 0.1909], ["Cl", "8j", 0.0798, 0.2874, 0.3683]], "relaxed_in": "r²SCAN+rVV10", "starting_structure": "a calculated one from the Alexandria database"}, "values": {"band_gap_eV": 4.42, "gap_type": "indirect, but nearly direct", "valence_top_at": "zone-boundary point k = (0, 0, 0.5)", "conduction_bottom_at": "zone-boundary point k = (1, 0, 0)", "least_direct_gap_eV": 4.44, "least_direct_gap_at": "Γ", "band_gap_with_spin_orbit_eV": 4.41}, "ground_state": {"method": "r²SCAN+rVV10", "program": "dft", "energy_above_hull_meV_per_atom": 60, "band_gap_eV": 3.54, "magnetic_order": "none"}, "notes_on_the_results": {"notes": ["The gap with spin–orbit coupling is HSE06's, less the 0.01 eV that the coupling takes from the gap in r²SCAN on this structure.", "In r²SCAN the coupling makes the gap indirect.", "The remaining notes are on the crystal's structure and ground state.", "The crystal's relaxation moved far from the starting structure."], "on_the_method": {"known_error": "In our tests on ten ionic halides to which it gave 4 to 6 eV, HSE06 was 1.1 to 2.6 eV narrower than the measured band gap."}}, "run_times": {"this_property": ["HSE06 single point with band energies (12 atoms, 16 k-points, bands at 4 k-points): 17 s on 16 vCPUs (Intel Xeon).", "r²SCAN single point, 2 runs (12 atoms): 9 s (30 k-points) and 24 s (120 k-points) on 4 vCPUs (Intel Xeon).", "r²SCAN single point with band energies (12 atoms, 30 k-points, bands at 78 k-points): 20 s on 16 vCPUs (Intel Xeon).", "r²SCAN single point with band energies (12 atoms, 30 k-points, bands at 35 k-points): 19 s on 4 vCPUs (Intel Xeon).", "r²SCAN+SOC single point with band energies (12 atoms, 30 k-points, with a search for the band edges over many further k-points): 19 s on 16 vCPUs (Intel Xeon).", "Together these used 18 vCPU-minutes.", "Of these, the runs added for a study of the band edges with spin–orbit coupling (methods run: r²SCAN, r²SCAN+SOC) used 14 vCPU-minutes.", "A calculation may also rest on runs that weren't added for it."]}}